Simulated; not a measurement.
{"property": "adsorption energy", "adsorbate": "HF", "adsorbate_name": "hydrogen fluoride", "adsorbate_formula": "HF", "surface": "bare Ru(0001)", "series": ["Adsorption of the hydrides of C, N, O and F on bare Ru(0001), changing the element", "Adsorption of the hydrogen halides on bare Ru(0001), changing the halogen", "Adsorption of fluorinating gases on bare Ru(0001), changing the gas", "Adsorption of HF on the close-packed faces of bare metals, changing the metal", "Adsorption of HF on the metals, nitrides and oxides that meet in selective deposition, changing the surface", "Adsorption of HF on Ru(0001), changing how the surface is ended"], "definition": "The energy of the slab with one adsorbate, less those of the relaxed clean slab and the free adsorbate, so that a negative one means binding. It has no zero-point, thermal or spin–orbit term.", "method": "Plane-wave PAW DFT, with a dipole correction and Gaussian smearing of 0.2 eV, extrapolated to none. r²SCAN+rVV10 relaxed the slabs at a cutoff of 570 eV with a shifted 2×2 mesh, and their energies are single points with a shifted 3×3 mesh. rev-vdW-DF2 and vdW-DF2 each relaxed the lowest structure and its references again, with no search of its own (so a looser form may be lower in it) and with the slab scaled to its own lattice, at 510 eV (570 for vdW-DF2). The free adsorbate is in a box, at Γ with 0.01 eV of smearing. The DFT code's cutoffs are the middle of a smooth edge, and its single points have its search for lower electronic states. The slab's runs have no spin.", "slab": "The slab was cut from the bulk crystal, with 4 atomic layers. The lowest 2 are held at the bulk's places. Its cell has 64 Ru, and one adsorbate on one side, which is 0.99 per nm².", "search": "The learned potential PET-MAD with D3 and another learned potential proposed poses from 208 starts and 40 further moves. DFT took a few steps in 10 trials, and went on to relax 4. The search was for the whole molecule, and didn't look for its reactions, whose products may lie much lower. Starts were put in contact, so a barrier may lie between the gas and a structure here.", "known_errors": "Against 16 measured energies of NH₃ and small organic molecules on Cu, Ag, Au and Pt, r²SCAN+rVV10 failed our check. It missed them by 0.22 eV on average (31% of their mean), always binding too strongly, and changes between like cases by 0.22 eV (42%). The other methods' errors in the energies were 11% in rev-vdW-DF2, 34% in vdW-DF2 and 55% in RPBE (4 cases). None of those adsorbates had F. Against the RPA on its own structures, on Cu, Ru, Mo and TiN, r²SCAN+rVV10 bound molecules more strongly by 0.42 eV on average (44%, in 38 cases), and atoms and radicals by 0.45 eV (12%, in 17). rev-vdW-DF2 did so by 21% and 13%. In 70 random cases, two searches that were at least as thorough as this one differed by over 0.05 eV in five (by up to 1.2 eV, or about 50%), and in a sixth only one of them found a minimum with the molecule whole. So a lower structure is missed in a few per cent or more. In 25 cases, 1.3 to 2 times the area moved the energy by 0.02 eV on average (1%), and 0.19 at most. On ten metallic faces two more held layers moved CO's and O's energies by 0.06 eV on average (2%), and by 0.13 at most.", "adsorption_energy_eV": {"r²SCAN+rVV10": -0.32, "rev-vdW-DF2": -0.21, "vdW-DF2": -0.17}, "agreement": "The 3 functionals agree on the sign. They span 0.15 eV, or 47% of r²SCAN+rVV10's value.", "in_r²SCAN+rVV10": {"geometry": {"about": "A bond here is a distance within 0.4 Å of the sum of two covalent radii, or 0.3 Å with H, and a partial one within about 0.7 Å.", "binding": "Its F is near enough to the surface's Ru for a long or partial bond.", "bonds_to_the_surface": {"adsorbate F to surface Ru": {"ang": [2.45], "bond_index_ICOBI": [0.09]}}, "height_of_its_lowest_F_over_the_outermost_Ru_ang": 2.46, "its_most_changed_bonds_free_and_adsorbed_ang": {"F–H": [[0.921, 0.941]]}, "largest_move_in_the_slab_but_for_H_ang": {"Ru": 0.02}, "shortest_distance_to_its_periodic_images_ang": 9.99}, "parts_of_the_energy_eV": {"straining_the_slab": 0.01, "straining_the_adsorbate": 0.01, "joining_the_two_in_those_shapes": -0.34}, "rVV10's_term_within_the_whole_eV": -0.11, "bader_charges_e": {"net_on_the_adsorbate's_atoms": -0.05, "at_its_closest_bonds_before_and_after": {"adsorbate F": [-0.72, -0.75], "surface Ru": [-0.06, 0.06]}}, "dipole_of_the_free_adsorbate_debye": 1.79, "work_function_clean_and_covered_eV": [5.15, 5.06], "d_band_centre_of_the_clean_site_from_the_fermi_level_eV": {"Ru": -1.59}, "vibrations": {"about": "Harmonic and unscaled. The slab is fixed. Modes against the surface are rough, and those under 100 cm⁻¹ aren't listed.", "free_per_cm": [4092], "adsorbed_per_cm": [3669, 416, 143, 135], "change_of_zero_point_energy_on_adsorption_eV": 0.03}, "structure": {"about": "In Å, from the slab's nearest atom, with z along the outward normal.", "cell_ang": [[10.788, 0.0, 0.0], [-5.394, 9.343, 0.0], [0.0, 0.0, 23.0]], "adsorbate": ["F 0.20 0.11 2.44", "H 1.00 0.58 2.31"], "nearest_atoms_of_the_slab": ["Ru 0.00 0.00 0.00", "Ru 1.37 2.35 -0.02", "Ru 2.72 0.01 -0.02", "Ru 1.36 -2.34 -0.02", "Ru -1.35 2.35 -0.02", "Ru -1.35 -2.34 -0.02", "Ru -2.71 0.00 -0.02", "Ru 4.05 2.34 -0.02", "Ru 1.36 0.78 -2.06", "Ru 0.01 4.67 -0.02"]}}, "as_the_other_functionals_relaxed_it": {"rev-vdW-DF2": {"lattice_longer_by_percent": 0.5, "distance_from_its_F_to_Ru_ang": 2.54}, "vdW-DF2": {"lattice_longer_by_percent": 3.6, "binding": "No atom of it is within bonding distance of the surface, and it has no ordinary hydrogen bond.", "distance_from_its_F_to_Ru_ang": 2.82}}, "orbital_levels_from_the_vacuum_eV": {"about": "An empty level within 1.2 eV of the vacuum is left out.", "r²SCAN+rVV10": {"free_adsorbate": {"highest_filled": -10.07}}}, "runs_below": "They are those on the slab with its adsorbate, and any that ran out of memory. The references' had like inputs, and are left out with their warnings. The first steps were stopped after six on purpose, which the DFT code can call a failure.", "run_times": ["relaxations with a learned potential, and not DFT, 2 runs (66 atoms): 1 to 12 s each on one shared H100.", "anneals by molecular dynamics, and relaxations with a learned potential, and not DFT (66 atoms): 41 s on one shared H100.", "search for poses with the learned potential PET-MAD-S 1.6.0 and D3 (66 atoms): 376 s on 16 vCPUs (AMD EPYC).", "r²SCAN+rVV10 first steps from several poses in the DFT code, 3 runs (66 atoms): 239 to 479 s each on 8 vCPUs (AMD EPYC).", "r²SCAN+rVV10 relaxation, 2 runs (66 atoms): 103 to 157 s each on 8 vCPUs (AMD EPYC).", "r²SCAN+rVV10 forces at displaced structures, for vibrations, in the DFT code (66 atoms): 537 s on 8 vCPUs (AMD EPYC).", "r²SCAN+rVV10 single point, 2 runs (66 atoms): 215 to 551 s each on 8 vCPUs (AMD EPYC).", "rev-vdW-DF2 relaxation (66 atoms): 79 s on 8 vCPUs (AMD EPYC).", "rev-vdW-DF2 single point (66 atoms): 56 s on 8 vCPUs (AMD EPYC).", "vdW-DF2 relaxation (66 atoms): 184 s on 8 vCPUs (AMD EPYC).", "vdW-DF2 single point (66 atoms): 76 s on 8 vCPUs (AMD EPYC)."]}